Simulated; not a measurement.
{"formula": "Na3BaCa2BiSb2", "space_group": "Amm2", "property": "effective masses", "method": {"name": "r²SCAN+rVV10 without spin–orbit coupling or phonons, as the bare bands' conductivity masses, averaged over each edge's carriers at 300 K", "program": "The DFT code and BoltzTraP2 26.3.1", "known_error": "Without spin–orbit coupling, masses in compounds of Tl, Pb, Bi, Po or At can be far off, and in our tests on two lead chalcogenides were about four times the measured ones or more."}, "notes": ["A carrier's mass is the harmonic mean over directions.", "The distance to the next band is the least at one k-point, among the states within 0.1 eV of the edge.", "Spin–orbit coupling on its heavy atoms can change the masses markedly.", "Coordinates of k are in the reciprocal axes of the conventional cell.", "The remaining notes are on the crystal's structure and ground state.", "Without spin–orbit coupling, the gap in r²SCAN+rVV10 of a compound of Pb, Bi or Po can be far wider than the real one, as it is in PbTe and Bi₂Te₃.", "With spin–orbit coupling a gap in r²SCAN+rVV10 is usually too narrow, so it needn't be nearer the real one than the gap without."], "values": {"electron_mass_mₑ": 0.46, "electron_masses_by_direction_mₑ": {"along c": 0.37, "along a": 0.42, "along b": 0.74}, "electron_density_of_states_mass_mₑ": 0.5, "effective_density_of_conduction_states_at_300_K_per_cm3": 9e+18, "conduction_bottom_at": "zone-boundary point k = (0.5, 0, 0)", "distance_to_the_next_conduction_band_eV": 0.26, "hole_mass_mₑ": 0.57, "hole_masses_by_direction_mₑ": {"along a": 0.24, "along b": 1.9, "along c": 2.2}, "hole_density_of_states_mass_mₑ": 0.85, "effective_density_of_valence_states_at_300_K_per_cm3": 2e+19, "valence_top_at": "Γ", "distance_to_the_next_valence_band_eV": 0.05}, "structure": {"cell": {"a": 4.832, "b": 14.411, "c": 8.008}, "sites": [["Na", "2a", 0, 0, 0], ["Na", "4d", 0, 0.1219, 0.3667], ["Ba", "2b", 0.5, 0, 0.6771], ["Ca", "4e", 0.5, 0.2091, 0.042], ["Bi", "2b", 0.5, 0, 0.2321], ["Sb", "4d", 0, 0.1752, 0.7519]], "relaxed_in": "r²SCAN+rVV10", "starting_structure": "a calculated one from the Open Quantum Materials Database"}, "ground_state": {"method": "r²SCAN+rVV10", "program": "dft", "energy_above_hull_meV_per_atom": 13, "magnetic_order": "none"}, "run_times": {"this_property": ["r²SCAN+rVV10 single point with band energies (9 atoms, 45 k-points, bands at 42 k-points): 61 s on 4 vCPUs (Intel Xeon).", "r²SCAN+rVV10 single point with band energies, 5 runs (9 atoms, 45 k-points): from 14 s (bands at 144 k-points) to 29 s (bands at 320 k-points) on 16 vCPUs (Intel Xeon), summing to 1.7 min.", "BoltzTraP2, band interpolation and Boltzmann transport (9 atoms, 5 bands, 664 irreducible k-points): 16 s on 4 vCPUs (Intel Xeon).", "Together these used 32 vCPU-minutes."]}}